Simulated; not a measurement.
{"formula": "ScMg5Pd6", "space_group": "P2/m", "property": "electric field gradients and quadrupole couplings", "method": {"name": "r²SCAN", "program": "our DFT code", "known_error": "In our tests on 74 crystals, 83 quadrupole couplings of various elements lay typically 10% from the measured ones, and within 25% four times in five, though small ones can be far off."}, "notes": ["The gradients are for atoms at rest. Vzz is the tensor's principal value of largest size. A coupling is the size of eQVzz/h, for the isotope's tabulated quadrupole moment Q (Stone, IAEA, INDC(NDS)-0833, 2021). A site's number counts its element's sites in the structure's order."], "caution": "Some of these results are doubtful; see the notes after them.", "values": {"sites": {"Sc": {"Vzz_1e21_V_per_m2": 0.47, "asymmetry": 0.79, "Vzz_axis": "along b", "isotope": "45Sc", "quadrupole_coupling_size_MHz": 2.49, "highest_NQR_line_MHz": 0.497}, "Mg1": {"Vzz_1e21_V_per_m2": -0.33, "asymmetry": 0.44, "isotope": "25Mg", "quadrupole_coupling_size_MHz": 1.57, "highest_NQR_line_MHz": 0.455}, "Mg2": {"Vzz_1e21_V_per_m2": -0.08, "asymmetry": 0.03, "isotope": "25Mg", "quadrupole_coupling_size_MHz": 0.384, "highest_NQR_line_MHz": 0.115}, "Mg3": {"Vzz_1e21_V_per_m2": 0.14, "asymmetry": 0.75, "isotope": "25Mg", "quadrupole_coupling_size_MHz": 0.683, "highest_NQR_line_MHz": 0.188}, "Pd1": {"Vzz_1e21_V_per_m2": -4.03, "asymmetry": 0.85, "isotope": "105Pd", "quadrupole_coupling_size_MHz": 64.3, "highest_NQR_line_MHz": 17.5}, "Pd2": {"Vzz_1e21_V_per_m2": 3.37, "asymmetry": 0.15, "isotope": "105Pd", "quadrupole_coupling_size_MHz": 53.8, "highest_NQR_line_MHz": 16.1}}}, "structure": {"cell": {"a": 4.506, "b": 6.348, "c": 7.097, "beta": 107.76}, "sites": [["Sc", "1a", 0, 0, 0], ["Mg", "1b", 0, 0.5, 0], ["Mg", "2m", 0.331, 0, 0.6604], ["Mg", "2n", 0.3346, 0.5, 0.6682], ["Pd", "2j", 0.5, 0.2497, 0], ["Pd", "4o", 0.1651, 0.2528, 0.3316]], "relaxed_in": "r²SCAN", "starting_structure": "a calculated one from the Alexandria database"}, "ground_state": {"method": "r²SCAN", "program": "our DFT code", "energy_above_hull_meV_per_atom": 2, "magnetic_order": "none"}, "notes_on_the_results": {"notes": ["At Sc, a coarser mesh of k-points changes the gradient by 7%.", "The gradient at Pd1 and Pd2 is what is left of large parts that cancel. In our repeats of gradients over 0.3 × 10²¹ V/m² that passed our other checks, our DFT code's and VASP's sizes differed by over a quarter at 3 of 36 sites of Pd and 12 of 55 of Pt.", "At Mg1, Mg2, Mg3, Pd1 and Pd2, a coarser mesh of k-points may change the gradient by up to a quarter, or by 0.04 × 10²¹ V/m² where it is small.", "Where the asymmetry is near 1, Vzz's sign and axis say little."]}, "run_times": {"this_property": ["Our DFT code, r²SCAN single point with electric field gradients, 2 runs (12 atoms): 16 s (480 k-points) and 26 s (980 k-points) on 16 vCPUs (AMD EPYC)."]}}